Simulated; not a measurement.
{"formula": "LiAsSe2", "space_group": "Cc", "property": "point defect", "of": {"defect": "As vacancy"}, "method": {"name": "HSE06 supercell at one k-point, with the atoms held where r²SCAN left them after a search in PBEsol, and corrected for its size", "program": "VASP 6.6.1, with our DFT code for the band gap and the permittivities, and pydefect 0.10.1 for the correction"}, "notes": ["Charges from +3 to −3 were calculated, in a supercell of 48 atoms whose images lie 10.7 Å apart. There, at one mean-value k-point, away from Γ, VASP relaxed 44 defect structures with PBEsol, and then, with r²SCAN, the best at each charge that the defect held. A relaxation stops, often at its first step in the second functional, once it is predicted to gain under 4 meV more in the first or 8 meV in the second, and that gain is counted. One that runs out of steps may have up to 50 meV left. The size correction (after Kumagai and Oba) uses a static permittivity of 10.9 to 18.7 by axis.", "At a charge of −1 or above, the vacancy's holes can bond the anions around it in many ways. So further starting structures brought those anions together, or moved one towards the empty site. The most promising new structures, if any, were also relaxed in r²SCAN, and count where it finds them clearly lower. A still lower one isn't ruled out.", "Only the nearest neighbours are listed, so longer bonds may be left out."], "caution": "The crystal's structure or ground state is in some doubt; see the notes after the results.", "structure": {"cell": {"a": 12.48, "b": 5.612, "c": 5.637, "beta": 112.72}, "sites": [["Li", "4a", 0, 0.2323, 0], ["As", "4a", 0.2155, 0.283, 0.6711], ["Se", "4a", 0.0136, 0.2634, 0.5193], ["Se", "4a", 0.2574, 0.2869, 0.2768]], "relaxed_in": "r²SCAN", "starting_structure": "a measured one from the Crystallography Open Database"}, "values": {"host_band_gap_eV": 1.28, "stable_charges": [1, -1], "transition_levels": [{"charges": "+1/-1", "above_valence_band_eV": 0.67, "below_conduction_band_eV": 0.62}]}, "ground_state": {"method": "r²SCAN", "program": "our DFT code", "energy_above_hull_meV_per_atom": 0, "magnetic_order": "none"}, "notes_on_the_results": {"notes": ["VASP then ran HSE06 on seven of the defect's structures and on the perfect cell, with the atoms held. Those are the states that were stable in r²SCAN or might become so, and the hybrid hasn't tested any other charge. The valence-band top is the perfect cell's highest level, moved by r²SCAN's step from its k-point to the true top, and the gap of 1.3 eV is HSE06's by our DFT code.", "As the Fermi level rises through the gap, the defect's charge goes from +1 to −1. (+1/−1) lies 0.67 eV above the valence-band top and 0.62 eV below the conduction-band bottom. It takes more than one electron at once (negative U), and there the charge 0 lies 0.27 eV higher.", "Counting from the valence-band top, the study from r²SCAN's energies, in the same gap, has (+1/−1) at 0.59 eV.", "At a charge of −1, one Se atom nearby moves 1.1 Å towards the site, and then has 1 Se at 2.37 Å, 1 As at 2.52 Å and 1 Li at 2.86 Å. At a charge of +1, one Se atom nearby moves 2.2 Å, into the empty site, and then has 2 Se at 2.39 to 2.46 Å.", "The remaining notes are on the crystal's structure and ground state.", "Learned potentials relaxed some other structures of this formula and put them higher, and DFT didn't calculate them, so one may still be lower.", "At its size, the gap in r²SCAN is typically 20 to 40% too narrow, by our tests, and can be under half the real one."], "on_the_method": {"known_error": "This sort of defect wasn't checked systematically, but donors' levels deeper than 0.1 eV were 0.3 eV from measured ones on average, and anion vacancies' 0.5 eV."}}, "run_times": {"this_property": ["Our DFT code, r²SCAN single point (8 atoms, 48 k-points): 11 s on 4 vCPUs (AMD EPYC).", "Our DFT code, HSE06 single point with band energies (8 atoms, 100 k-points, bands at 3 k-points): 2.2 min on 16 vCPUs (AMD EPYC).", "Our DFT code, r²SCAN single point with band energies (8 atoms, 5×5×5 k-mesh, bands at 4 k-points): 14 s on 4 vCPUs (AMD EPYC).", "Our DFT code, r²SCAN DFPT Γ-point phonons, permittivity and Born charges with their ground state (8 atoms, 128 k-points, 432-point k-mesh for the density and further k-points of its own for the field's response): 2.6 min on 16 vCPUs (AMD EPYC).", "pydefect, finite-size charge corrections, 59 runs: 2 to 5 s each on 4 vCPUs, summing to 2.7 min.", "Its runs, timed or not, include those on the perfect crystal, and the semilocal search for the defect's structures."]}}